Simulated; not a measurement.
{"molecule": "HfBr4", "what": "The cross section and rate for the ionisation of hafnium tetrabromide by electrons, with its polarisability, in the gas", "formula": "Br4Hf", "about": "Each species is calculated as one molecule in vacuum, in its lowest form found. Molecules are chosen to fill series, and some have never been made.", "series": ["The ions of MBr4, in the gas", "The ions of HfBr3X, in the gas", "The ions of HfX4, in the gas", "The ions of HfCp₄₋ₙBrₙ, in the gas", "The ions of HfCl₄₋ₙBrₙ, in the gas", "The ions of HfBrₙ, in the gas", "The ions of HfBr₄₋ₙ(NMe2)ₙ, in the gas"], "method": {"structure": "The lowest form found of the neutral, a singlet, from starts that the learned potential OrbMol-v2 proposed. It was relaxed in ωB97X-D3(BJ), in PySCF.", "cross_section": "The binary-encounter-Bethe (BEB) model of Kim and Rudd (Phys. Rev. A 50, 3954), a formula with no fitted constant, on the binding and kinetic energies of Hartree–Fock orbitals from PySCF 2.15.1. Those are in def2-TZVP. The level with the largest share (94%) of the orbital that ωB97X-D3(BJ)'s ion lacks is moved to ωB97M-V's vertical ionisation energy, as is any that lies above that, and the others keep Hartree–Fock's energies, which are often too deep. The rates depend strongly on those levels, so they're rougher than the peak. It's the total over all the ions that a collision gives, but leaves out excitation followed by autoionisation. Orbitals of like energies are listed together. Atoms beyond Ne have that basis uncontracted, and SBKJC core potentials, after Huo and Kim (Chem. Phys. Lett. 319, 576). Ionisation from those cores is left out.", "on_G₀W₀'s_levels": "The same sum, on ωB97X-D3(BJ)'s orbitals in that basis, with their binding energies from PySCF's G₀W₀ (density-fitted, by analytic continuation), and with no level moved. Each estimates a band of the photoelectron spectrum, without spin–orbit coupling, though beyond about 20 eV a real band often breaks up into satellites. Levels that DFT puts deeper than 40 eV only keep DFT's energies, and are marked so. A level's make-up is Löwdin's, in the free atoms' orbitals.", "dipole_and_polarisability": "ωB97M-V without its VV10 term, in PySCF, with all electrons in x2c-TZVPPall and diffuse functions. The polarisability is the electronic part alone, from the dipole in small static fields."}, "checks_against_measurements": ["On 1 measured peak cross section of a transition metal's compound, BEB on Hartree–Fock's levels is off by 0.30 Å² (2.0%), but that is too few to judge. BEB on G₀W₀'s levels is off by 9.7%.", "The rates, and the cross sections away from the peak, aren't checked.", "On 23 measured first photoelectron bands of transition metals' compounds (mostly closed shells), G₀W₀ is off by a mean of 0.25 eV (2.6%) and at most 0.7 eV, which passes the limit of 5% that was set beforehand. Their deeper levels aren't checked.", "On 16 measured polarisabilities (of hydrides, halides, three metallocenes and OsO4), ωB97M-V is off by a mean of 0.31 Å³ (3.6%), which passes the limit of 6% that was set beforehand, as do its trends. It had no case like this one, so this counts as unchecked."], "vertical_ionisation_energy_eV": {"ωB97M-V": 10.88, "PBE0-D3(BJ)": 10.39, "r²SCAN-D4": 10.14, "B2GP-PLYP-D3(BJ)": 10.69, "CCSD(T)": 10.89}, "Hartree–Fock_orbitals_[binding_eV,kinetic_eV,electrons]": [[11.6, 18.5, 6, "moved to the ionisation energy"], [12.6, 16.9, 6], [12.9, 16.9, 4], [13.4, 21.7, 6], [14.4, 18.2, 2], [28.4, 14.2, 8], [47.6, 43.3, 6], [84.4, 33.2, 2]], "BEB_cross_section_Å²": {"12 eV": 0.483, "15 eV": 3.32, "20 eV": 8.53, "30 eV": 14.4, "50 eV": 18.3, "70 eV": 18.7, "100 eV": 17.6, "200 eV": 13.3, "500 eV": 7.5, "1000 eV": 4.48}, "its_peak": {"eV": 64, "Å²": 18.7}, "BEB_rate_coefficient_for_Maxwellian_electrons_m³_per_s": {"kT = 2 eV": {"value": 4.4e-16, "with_the_methods'_highest_and_lowest_ionisation_energies": [4.4e-16, 6e-16]}, "kT = 3 eV": {"value": 4.1e-15, "with_the_methods'_highest_and_lowest_ionisation_energies": [4.1e-15, 5e-15]}, "kT = 5 eV": {"value": 2.9e-14, "with_the_methods'_highest_and_lowest_ionisation_energies": [2.8e-14, 3.2e-14]}, "kT = 10 eV": {"value": 1.4e-13, "with_the_methods'_highest_and_lowest_ionisation_energies": [1.4e-13, 1.6e-13]}}, "on_G₀W₀'s_levels": {"G₀W₀_levels_[binding_eV,kinetic_eV,electrons,make-up]": [[11.0, 18.8, 6, "100% Br 4p"], [11.8, 17.2, 6, "95% Br 4p"], [12.1, 17.3, 4, "77% Br 4p, 22% Hf 5d"], [12.5, 22.1, 6, "80% Br 4p"], [13.5, 18.3, 2, "81% Br 4p"], [23.9, 14.4, 8, "90% Br 4s"], [43.2, 43.2, 6, "98% Hf 5p", "DFT's"], [75.5, 33.7, 2, "98% Hf 5s", "DFT's"]], "BEB_cross_section_Å²": {"12 eV": 0.482, "15 eV": 4.28, "20 eV": 9.83, "30 eV": 16.2, "50 eV": 20.3, "70 eV": 20.6, "100 eV": 19.2, "200 eV": 14.4, "500 eV": 8.09, "1000 eV": 4.82}, "its_peak": {"eV": 62, "Å²": 20.7}, "BEB_rate_coefficient_for_Maxwellian_electrons_m³_per_s": {"kT = 2 eV": 5.5e-16, "kT = 3 eV": 5e-15, "kT = 5 eV": 3.3e-14, "kT = 10 eV": 1.6e-13}, "agreement": "Its first level, at 11.00 eV, is within 1% of ωB97M-V's vertical ionisation energy without its spin–orbit shift. Its peak is 10% above that on Hartree–Fock's levels, and its rate at kT = 3 eV is 21% above theirs."}, "in_ωB97M-V": {"dipole_moment_D": 0.01, "mean_polarisability_Å³": 18.5}, "atoms_in_ωB97X-D3(BJ)_Å": "Hf 0.000 0.000 0.000; Br -1.625 -1.120 -1.460; Br 2.188 0.061 -1.113; Br -0.753 2.293 0.451; Br 0.190 -1.236 2.112", "run_times": ["ωB97X-D3(BJ) relaxations of a neutral species, with its vibrations, and its single points in four functionals and with spin–orbit coupling, and its ions at that structure, its Hartree–Fock orbitals and its dipole in small fields, in PySCF (5 atoms): 1,710 s on 8 vCPUs (AMD EPYC).", "ωB97X-D3(BJ) single points of a neutral and its cation, with the neutral's Hartree–Fock orbitals and G0W0 levels, in PySCF (5 atoms): 120 s on 8 vCPUs (AMD EPYC)."]}